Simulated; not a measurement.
{"formula": "CsPb2Br5", "space_group": "I4/mcm", "property": "relaxed structure and ground state", "method": {"name": "r²SCAN+rVV10", "program": "dft", "spin_orbit_shift_from": {"band gap": "r²SCAN+rVV10+SOC", "formation energy": "r²SCAN+rVV10+SOC"}, "in_general": "The crystal is relaxed with density functional theory in a plane-wave PAW code, using r²SCAN+rVV10, with spin. That is r²SCAN, a meta-GGA functional, with the nonlocal rVV10 term for dispersion forces. DFT starts from a learned potential's guess (PET-MAD or PET-OMat) where that lies near the starting structure, and from the starting structure too where the guess goes far. A few collinear magnetic orders are tried wherever a moment survives, and the relaxation keeps the starting symmetry unless such an order lowers it. All this is at 0 K, for perfectly ordered crystals, without zero-point energy, spin–orbit coupling or a Hubbard U."}, "values": {"volume_Å3_per_atom": 33.45, "density_g_per_cm3": 5.88, "formation_energy_eV_per_atom": -1.345, "cohesive_energy_eV_per_atom": 3.14, "band_gap_eV": 3.4, "least_direct_gap_eV": 3.63, "formation_energy_with_spin_orbit_eV_per_atom": -1.273, "band_gap_with_spin_orbit_eV": 2.8, "magnetic_order": "none"}, "structure": {"cell": {"a": 8.452, "c": 14.983}, "sites": [["Cs", "4a", 0, 0, 0.25], ["Pb", "8h", 0.1653, 0.6653, 0], ["Br", "4c", 0, 0, 0], ["Br", "16l", 0.1527, 0.6527, 0.3691]], "relaxed_in": "r²SCAN+rVV10", "starting_structure": "a calculated one from the Materials Project", "before_relaxation": {"space_group": "I4/mcm", "cell": {"a": 8.537, "c": 15.586}, "sites": [["Cs", "4a", 0, 0, 0.25], ["Pb", "8h", 0.1674, 0.6674, 0], ["Br", "4c", 0, 0, 0], ["Br", "16l", 0.1538, 0.6538, 0.3736]]}}, "notes_on_the_results": {"notes": ["Relaxed CsPb₂Br₅: space group I4/mcm, 16 atoms in the primitive cell, 33.45 Å³ per atom, 5.88 g/cm³", "Neighbours: Cs has 10 Br (8 at 3.67 and 2 at 3.75 Å). Pb has 8 Br (2 at 2.93, 2 at 3.16 and 4 at 3.33 Å). Br1 has 4 Pb at 3.16 Å and 2 Cs at 3.75 Å. Br2 has 3 Pb (1 at 2.93 and 2 at 3.33 Å) and 2 Cs at 3.67 Å. The shortest Pb–Pb distance is 3.95 Å.", "Formation energy: −1.345 eV per atom, from bcc Cs (space group Im-3m), fcc Pb (space group Fm-3m) and solid Br₂ (space group Cmce).", "Magnetism: no moments survive from a start with parallel spins.", "Band gap (r²SCAN+rVV10): 3.40 eV, indirect, from a point near k = (0.53, 0, 0.02) to the zone-boundary point k = (0, 0, 1). The least direct gap is 3.63 eV, at a point near k = (0.07, 0.07, 1). Here k is in the reciprocal axes of the conventional cell.", "Band gap in r²SCAN+rVV10, with spin–orbit coupling: 2.80 eV, against 3.40 eV without it. With it the least direct gap is 2.99 eV.", "In r²SCAN+rVV10 the coupling raises the formation energy by 0.072 eV per atom, to −1.273."]}, "run_times": {"this_calculation": ["The learned potential PET-MAD, first guess at the structure, which DFT may not use (16 atoms): 8 s on 4 vCPUs (AMD EPYC).", "r²SCAN+rVV10 single point, 3 runs (16 atoms): from 6 s (16 k-points) to 11 s (16 k-points, spin-polarised) on 4 vCPUs (AMD EPYC), summing to 26 s.", "r²SCAN+rVV10 relaxation (16 atoms, 16 k-points, 7 steps): 18 s on 4 vCPUs (AMD EPYC).", "r²SCAN+rVV10 single point with band energies, 4 runs (16 atoms, 16 k-points): from 7 s (bands at 45 k-points) to 26 s (bands at 38 k-points) on 16 vCPUs, summing to 56 s.", "r²SCAN+rVV10+SOC single point with band energies, 2 runs (16 atoms, 16 k-points): 10 s (bands at 10 k-points) and 37 s (with a search for the band edges over many further k-points) on 16 vCPUs.", "Together these used 31 vCPU-minutes."]}}